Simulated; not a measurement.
{"formula": "La2S3", "space_group": "Pnma", "property": "point defect", "of": {"defect": "interstitial Li"}, "method": {"name": "r²SCAN+rVV10 supercell at one k-point, searched from several starting structures in PBEsol, corrected for its size, and set against HSE06's band edges", "program": "VASP 6.6.1, with our DFT code for the band edges and the permittivity, and pydefect 0.10.1 for the correction"}, "notes": ["Charges from +1 to −1 were calculated, in a supercell of 80 atoms whose images lie 11.2 Å apart. There, at one mean-value k-point, away from Γ, VASP relaxed eight defect structures with PBEsol, and then, with r²SCAN+rVV10, the best at each charge that the defect held. A relaxation stops, often at its first step in the second functional, once it is predicted to gain under 4 meV more in the first or 8 meV in the second, and that gain is counted. One that runs out of steps may have up to 50 meV left. The size correction (after Kumagai and Oba) uses a static permittivity of 18 to 20 by axis.", "Only its likeliest places were calculated, so a lower one may have been missed. Only the nearest neighbours are listed, so longer bonds may be left out.", "The remaining notes are on the crystal's structure and ground state.", "The gap in r²SCAN+rVV10 is typically 20 to 30% too narrow, by our tests."], "caution": "Some of these results are doubtful; see the notes after them.", "values": {"host_band_gap_eV": 1.73, "stable_charges": [1, 0], "transition_levels": [{"charges": "+1/0", "above_valence_band_eV": 1.71, "below_conduction_band_eV": 0.02, "kind": "shallow donor"}], "formation_energy_with_fermi_level_at_valence_band_top_eV": {"+1": -2.1, "0": -0.39}, "formation_energy_with_fermi_level_in_mid_gap_eV": -1.24, "growth_for_these_energies": {"favours_the_defect": "most", "chemical_potentials_from_elements_at_0_K_eV": {"Li": -0.86}, "in_equilibrium_with": ["solid LaS from the Materials Project", "solid LiLaS₂ from Alexandria"]}}, "structure": {"cell": {"a": 7.587, "b": 4.15, "c": 15.844}, "sites": [["La", "4c", 0.145, 0.25, 0.2045], ["La", "4c", 0.2645, 0.25, 0.9558], ["S", "4c", 0.0103, 0.25, 0.3903], ["S", "4c", 0.1462, 0.25, 0.7802], ["S", "4c", 0.3714, 0.25, 0.567]], "relaxed_in": "r²SCAN+rVV10", "starting_structure": "a measured one from the Crystallography Open Database"}, "ground_state": {"method": "r²SCAN+rVV10", "program": "our DFT code", "energy_above_hull_meV_per_atom": 0, "magnetic_order": "none"}, "notes_on_the_results": {"notes": ["Its formation energy is below zero at every Fermi level, so either the crystal takes up this defect in bulk, or a competing phase that would limit it isn't listed.", "Aligned by the mean electrostatic potential, HSE06's valence-band top lies 0.32 eV below r²SCAN+rVV10's, and its conduction-band bottom 0.12 eV above r²SCAN+rVV10's, whose gap is 1.29 eV with the supercell's settings. Unless it is said below, a deep level stays put while those edges move, so its depth changes by that edge's shift.", "The level (+1/0) is shallow: no deeper state of its electron was found by a search that began in PBEsol, and a hydrogen-like model with a calculated band mass of 0.49 free-electron masses binds it by roughly 0.019 eV.", "At a charge of +1, it has 4 S at 2.27 to 2.33 Å.", "From its element at 0 K, whatever else that would form, it costs 0.86 eV less.", "Much of the conduction-band bottom lies on La, whose 4f levels r²SCAN+rVV10 misplaces, so the defect's levels are less sure than usual.", "The remaining notes are on the crystal's structure and ground state.", "Learned potentials relaxed some other structures of this formula and put them higher, and DFT didn't calculate them, so one may still be lower."], "on_the_method": {"known_error": "This sort of defect wasn't checked systematically, but donors' levels deeper than 0.1 eV were 0.4 eV from measured ones on average, and anion vacancies' 0.6 eV; formation energies were 0.5 eV off for Schottky and Frenkel pairs, nearly all in halides, and a like calculation of neutral oxygen vacancies was 0.8 eV off."}}, "run_times": {"this_property": ["Our DFT code, r²SCAN single point, 2 runs (20 atoms): 29 s (24 k-points) and 52 s (80 k-points) on 4 vCPUs (AMD EPYC).", "Our DFT code, r²SCAN single point with band energies (20 atoms, 24 k-points, bands at 44 k-points): 15 s on 16 vCPUs (AMD EPYC).", "Our DFT code, r²SCAN single point with band energies (20 atoms, 24 k-points, bands at 4 k-points): 21 s on 4 vCPUs (AMD EPYC).", "Our DFT code, HSE06 single point with band energies (20 atoms, 30 k-points, bands at 1 k-point): 2.1 min on 32 vCPUs (AMD EPYC).", "Our DFT code, r²SCAN single point with band energies (20 atoms, 40 k-points, bands at 4 k-points): 22 s on 4 vCPUs (AMD EPYC).", "Our DFT code, r²SCAN DFPT Γ-point phonons, permittivity and Born charges with their ground state (20 atoms, 40 k-points, further k-points of its own for the field's response): 1.7 min on 16 vCPUs (AMD EPYC).", "pydefect, finite-size charge corrections, 8 runs: 2 to 3 s each on 4 vCPUs, summing to 18 s.", "Its runs, timed or not, include those on the perfect crystal, and any on an element, but not those behind its hull of competing phases."]}}